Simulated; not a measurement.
{"formula": "PaCuPO", "space_group": "P4/nmm", "property": "electric field gradients and quadrupole couplings", "method": {"name": "r²SCAN", "program": "dft", "known_error": "In our tests on 74 crystals, none a known magnet or with a U, 83 quadrupole couplings lay typically 10% from the measured ones, but small ones can be far off, and in four salts with nearly degenerate d orbitals Fe's Mössbauer splittings were mostly 1.6 to 3 times too large."}, "notes": ["The gradients are for atoms at rest. Vzz is the tensor's principal value of largest size. A coupling is the size of eQVzz/h, for the isotope's tabulated quadrupole moment Q (Stone, IAEA, INDC(NDS)-0833, 2021).", "Spin–orbit coupling is left out, which can move the gradients at and beside Pa. In our tests it moved some heavy elements' by next to nothing, and Bi's in Bi₂Se₃ by over half.", "The gradients are those of the magnetic state, whose order, uneven filling of the orbitals or slight distortion can give a site a gradient or an asymmetry that the structure's symmetry forbids. Where it makes a site's atoms differ, the largest is given. An NQR line leaves out the hyperfine field of that order, which would split it.", "The remaining notes are on the crystal's structure and ground state.", "Few compounds of Pa have been made, so a missing competing phase is likelier than usual.", "A partly filled 5f shell has several states in r²SCAN, and a calculation can end in one that is up to 0.1 eV per atom above the lowest, with another gap and another ranking of the magnetic orders. In our tests, r²SCAN's volumes for metals with moments on uranium, plutonium or americium ran from 6% too small to 15% too large.", "The ground state's moments on protactinium are the spins alone, without the orbital moments that spin–orbit coupling brings. The real moments on protactinium, and their order, may be quite different, and in many such metals they vanish.", "DFT can miss strong correlation in the 5f bands of protactinium, so the real states at the Fermi level may be quite different.", "r²SCAN can give a metal moments that are too large, or that the real one lacks, and can choose the wrong order."], "caution": "Some of these results are doubtful; see the notes after them.", "structure": {"origin_choice": 2, "cell": {"a": 3.779, "c": 8.288}, "sites": [["Pa", "2c", 0.25, 0.25, 0.3336], ["Cu", "2a", 0.75, 0.25, 0], ["P", "2c", 0.25, 0.25, 0.8253], ["O", "2b", 0.75, 0.25, 0.5]], "relaxed_in": "r²SCAN", "starting_structure": "a calculated one from the Alexandria database"}, "values": {"sites": {"Pa": {"Vzz_1e21_V_per_m2": null}, "Cu": {"Vzz_1e21_V_per_m2": -0.59, "asymmetry": 0.0, "Vzz_axis": "along c", "isotope": "63Cu", "quadrupole_coupling_size_MHz": 3.14, "highest_NQR_line_MHz": 1.57}, "P": {"Vzz_1e21_V_per_m2": 1.42, "asymmetry": 0.0}, "O": {"Vzz_1e21_V_per_m2": 1.01, "asymmetry": 0.0, "isotope": "17O", "quadrupole_coupling_size_MHz": 0.627, "highest_NQR_line_MHz": 0.188}}}, "ground_state": {"method": "r²SCAN", "program": "dft", "energy_above_hull_meV_per_atom": 0, "magnetic_order": "ferromagnetic"}, "notes_on_the_results": {"notes": ["In 10²¹ V/m², Vzz comes out as +5.9 (asymmetry 0.00) at Pa. That isn't given as a value, since the f shell may be partly filled, and this calculation can't be relied on for which of its orbitals are filled.", "By Löwdin's projections, Cu's d orbitals hold 9.71 electrons, and dxy + dx²−y² − (dxz + dyz)/2 − dz² is +0.02, with z along the axis of Vzz. These counts move charge from anions to cations, so they compare only between sites with like neighbours, and to about 0.03 electron. A positive imbalance makes Vzz more positive, but uneven p orbitals, which aren't counted, often outweigh it.", "At P and O, a coarser mesh of k-points may change the gradient by up to a quarter, or by 0.04 × 10²¹ V/m² where it is small.", "The remaining notes are on the crystal's structure and ground state.", "Spin–orbit coupling takes the ground state's density of states at the Fermi level from 0.48 to 0.65 per eV per atom. So large a change may come from a sharp peak, and is then unreliable."]}, "run_times": {"this_property": ["r²SCAN single point with electric field gradients, 2 runs (8 atoms, spin-polarised): 27 s (1,568 k-points) and 91 s (3,150 k-points) on 16 vCPUs.", "r²SCAN single point (8 atoms, 784 k-points, spin-polarised): 2.9 min on 4 vCPUs (Intel Xeon).", "Together these used 43 vCPU-minutes."]}}